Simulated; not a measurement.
{"series": "Ca on Zn in ZnO", "what_changes": "the dopant's concentration, and with it the shape of its ordered array", "about": "These values are gathered from the members' own records, and the series may have further members that aren't given here. A pair of members is compared in the methods that have both. The methods disagree on it if two put it in opposite orders, each by more than any stated margin, and it's otherwise too close to tell if one is within that margin. Signs are counted likewise. A percentage is null where the mean size is within the margin. Agreement between methods doesn't show that they're right.", "quantities": [{"quantity": "free electrons for each dopant, with holes negative", "methods_and_checks": ["Plane-wave PAW calculations in VASP 6.6.1 (our patched build) of ordered supercells with the undoped lattice, on r²SCAN's structures (with rVV10 in a layered host), with no spin–orbit coupling. Our own script unfolds their bands onto the host's."], "members": [{"member": "1.39% of the Zn sites (5.9×10²⁰ cm⁻³)", "r²SCAN": 0.0, "TASK": 0.0, "LAK": 0.0}, {"member": "2.78% of the Zn sites (1.2×10²¹ cm⁻³)", "HSE06": 0.0, "r²SCAN": 0.0, "TASK": 0.0, "LAK": 0.0}, {"member": "6.25% of the Zn sites (2.6×10²¹ cm⁻³)", "HSE06": 0.0, "r²SCAN": 0.0, "TASK": 0.0, "LAK": 0.0}], "agreement": {"margin": 0.15, "all methods": {"on_each_member's_sign": {"agree": 0, "disagree": 0, "too_close_to_tell": 3}, "on_each_pair's_order": {"agree": 0, "disagree": 0, "too_close_to_tell": 3}}, "TASK against r²SCAN": {"on_each_member's_sign": {"agree": 0, "disagree": 0, "too_close_to_tell": 3}, "on_each_pair's_order": {"agree": 0, "disagree": 0, "too_close_to_tell": 3}, "mean_difference": 0.0, "mean_absolute_difference_as_percent_of_the_mean_size": null, "mean_absolute_difference_in_changes_between_members_as_percent_of_their_mean_size": null}, "LAK against r²SCAN": {"on_each_member's_sign": {"agree": 0, "disagree": 0, "too_close_to_tell": 3}, "on_each_pair's_order": {"agree": 0, "disagree": 0, "too_close_to_tell": 3}, "mean_difference": 0.0, "mean_absolute_difference_as_percent_of_the_mean_size": null, "mean_absolute_difference_in_changes_between_members_as_percent_of_their_mean_size": null}, "HSE06 against r²SCAN": {"on_each_member's_sign": {"agree": 0, "disagree": 0, "too_close_to_tell": 2}, "on_each_pair's_order": {"agree": 0, "disagree": 0, "too_close_to_tell": 1}, "mean_difference": 0.0, "mean_absolute_difference_as_percent_of_the_mean_size": null, "mean_absolute_difference_in_changes_between_members_as_percent_of_their_mean_size": null}}}, {"quantity": "the gap between the cell's own filled and empty bands, at the undoped lattice, in eV", "methods_and_checks": ["Plane-wave PAW calculations in VASP 6.6.1 (our patched build) of ordered supercells with the undoped lattice, on r²SCAN's structures (with rVV10 in a layered host), with no spin–orbit coupling. Our own script unfolds their bands onto the host's. It's over the k-points that were run, and counts the dopant's own bands. It's negative where they overlap, and isn't given where the carriers are clearly free or a band is partly filled."], "members": [{"member": "1.39% of the Zn sites (5.9×10²⁰ cm⁻³)", "r²SCAN": 1.275, "TASK": 2.114, "LAK": 1.505}, {"member": "2.78% of the Zn sites (1.2×10²¹ cm⁻³)", "HSE06": 2.6, "r²SCAN": 1.32, "TASK": 2.161, "LAK": 1.549}, {"member": "6.25% of the Zn sites (2.6×10²¹ cm⁻³)", "HSE06": 2.679, "r²SCAN": 1.402, "TASK": 2.244, "LAK": 1.628}], "agreement": {"margin": 0.01, "all methods": {"on_each_member's_sign": {"agree": 3, "disagree": 0}, "on_each_pair's_order": {"agree": 3, "disagree": 0}}, "TASK against r²SCAN": {"on_each_member's_sign": {"agree": 3, "disagree": 0}, "on_each_pair's_order": {"agree": 3, "disagree": 0}, "mean_difference": 0.841, "mean_absolute_difference_as_percent_of_the_mean_size": 63.1, "mean_absolute_difference_in_changes_between_members_as_percent_of_their_mean_size": 2.4}, "LAK against r²SCAN": {"on_each_member's_sign": {"agree": 3, "disagree": 0}, "on_each_pair's_order": {"agree": 3, "disagree": 0}, "mean_difference": 0.228, "mean_absolute_difference_as_percent_of_the_mean_size": 17.1, "mean_absolute_difference_in_changes_between_members_as_percent_of_their_mean_size": 3.1}, "HSE06 against r²SCAN": {"on_each_member's_sign": {"agree": 2, "disagree": 0}, "on_each_pair's_order": {"agree": 1, "disagree": 0}, "mean_difference": 1.28, "mean_absolute_difference_as_percent_of_the_mean_size": 93.9, "mean_absolute_difference_in_changes_between_members_as_percent_of_their_mean_size": 3.7}}}, {"quantity": "the change in the gap between the host's band edges, at the undoped lattice, in eV", "methods_and_checks": ["Plane-wave PAW calculations in VASP 6.6.1 (our patched build) of ordered supercells with the undoped lattice, on r²SCAN's structures (with rVV10 in a layered host), with no spin–orbit coupling. Our own script unfolds their bands onto the host's. None of these functionals has the carriers' dynamical screening, which narrows a real doped crystal's gap, and only the hybrid has part of their exchange. The gap's narrowing by carriers missed our check: for Si in β-Ga₂O₃ and Zn in GaAs, HSE06 gave only about 12% of that inferred from measurements, and the meta-GGAs about 5%. For 11 isovalent dopants in tetrahedral hosts and In₂O₃, HSE06's change of gap, with the lattice free, always had the measured sign, and a median error of 0.02 eV, or 18% (15 to 34% in the meta-GGAs). It missed our check on the differences between one host's dopants. The array's shape matters. For 147 dopants in two shapes of cell, scaled to one concentration, r²SCAN's change of gap differed by a median of 0.012 eV (28% of it), and for one in ten by over 0.04 eV, or more than its own size. The edges are the host's own, at Γ and at Γ, and each is the mean of any states that the dopant splits, at one k-point of the cell. Its own states, a split-off one or another valley may lie further into the gap."], "members": [{"member": "1.39% of the Zn sites (5.9×10²⁰ cm⁻³)", "r²SCAN": 0.044, "TASK": 0.048, "LAK": 0.044}, {"member": "2.78% of the Zn sites (1.2×10²¹ cm⁻³)", "HSE06": 0.086, "r²SCAN": 0.087, "TASK": 0.092, "LAK": 0.085}, {"member": "6.25% of the Zn sites (2.6×10²¹ cm⁻³)", "HSE06": 0.165, "r²SCAN": 0.169, "TASK": 0.177, "LAK": 0.164}], "agreement": {"margin": 0.01, "all methods": {"on_each_member's_sign": {"agree": 3, "disagree": 0}, "on_each_pair's_order": {"agree": 3, "disagree": 0}}, "TASK against r²SCAN": {"on_each_member's_sign": {"agree": 3, "disagree": 0}, "on_each_pair's_order": {"agree": 3, "disagree": 0}, "mean_difference": 0.00567, "mean_absolute_difference_as_percent_of_the_mean_size": 5.7, "mean_absolute_difference_in_changes_between_members_as_percent_of_their_mean_size": 3.2}, "LAK against r²SCAN": {"on_each_member's_sign": {"agree": 3, "disagree": 0}, "on_each_pair's_order": {"agree": 3, "disagree": 0}, "mean_difference": -0.00233, "mean_absolute_difference_as_percent_of_the_mean_size": 2.3, "mean_absolute_difference_in_changes_between_members_as_percent_of_their_mean_size": 4.0}, "HSE06 against r²SCAN": {"on_each_member's_sign": {"agree": 2, "disagree": 0}, "on_each_pair's_order": {"agree": 1, "disagree": 0}, "mean_difference": -0.0025, "mean_absolute_difference_as_percent_of_the_mean_size": 2.0, "mean_absolute_difference_in_changes_between_members_as_percent_of_their_mean_size": 3.7}}}, {"quantity": "the change in the gap once the lattice is free, in eV", "methods_and_checks": ["Plane-wave PAW calculations in VASP 6.6.1 (our patched build) of ordered supercells with the undoped lattice, on r²SCAN's structures (with rVV10 in a layered host), with no spin–orbit coupling. Our own script unfolds their bands onto the host's. None of these functionals has the carriers' dynamical screening, which narrows a real doped crystal's gap, and only the hybrid has part of their exchange. The gap's narrowing by carriers missed our check: for Si in β-Ga₂O₃ and Zn in GaAs, HSE06 gave only about 12% of that inferred from measurements, and the meta-GGAs about 5%. For 11 isovalent dopants in tetrahedral hosts and In₂O₃, HSE06's change of gap, with the lattice free, always had the measured sign, and a median error of 0.02 eV, or 18% (15 to 34% in the meta-GGAs). It missed our check on the differences between one host's dopants. The array's shape matters. For 147 dopants in two shapes of cell, scaled to one concentration, r²SCAN's change of gap differed by a median of 0.012 eV (28% of it), and for one in ten by over 0.04 eV, or more than its own size. The edges are the host's own, at Γ and at Γ, and each is the mean of any states that the dopant splits, at one k-point of the cell. Its own states, a split-off one or another valley may lie further into the gap. To that is added the undoped host's change of gap, in r²SCAN, under the strain that would free the doped cell."], "members": [{"member": "1.39% of the Zn sites (5.9×10²⁰ cm⁻³)", "r²SCAN": 0.038, "TASK": 0.042, "LAK": 0.038}, {"member": "2.78% of the Zn sites (1.2×10²¹ cm⁻³)", "HSE06": 0.074, "r²SCAN": 0.075, "TASK": 0.08, "LAK": 0.073}, {"member": "6.25% of the Zn sites (2.6×10²¹ cm⁻³)", "HSE06": 0.13, "r²SCAN": 0.135, "TASK": 0.142, "LAK": 0.129}], "agreement": {"margin": 0.01, "all methods": {"on_each_member's_sign": {"agree": 3, "disagree": 0}, "on_each_pair's_order": {"agree": 3, "disagree": 0}}, "TASK against r²SCAN": {"on_each_member's_sign": {"agree": 3, "disagree": 0}, "on_each_pair's_order": {"agree": 3, "disagree": 0}, "mean_difference": 0.00533, "mean_absolute_difference_as_percent_of_the_mean_size": 6.5, "mean_absolute_difference_in_changes_between_members_as_percent_of_their_mean_size": 3.1}, "LAK against r²SCAN": {"on_each_member's_sign": {"agree": 3, "disagree": 0}, "on_each_pair's_order": {"agree": 3, "disagree": 0}, "mean_difference": -0.00267, "mean_absolute_difference_as_percent_of_the_mean_size": 3.2, "mean_absolute_difference_in_changes_between_members_as_percent_of_their_mean_size": 6.2}, "HSE06 against r²SCAN": {"on_each_member's_sign": {"agree": 2, "disagree": 0}, "on_each_pair's_order": {"agree": 1, "disagree": 0}, "mean_difference": -0.003, "mean_absolute_difference_as_percent_of_the_mean_size": 2.9, "mean_absolute_difference_in_changes_between_members_as_percent_of_their_mean_size": 6.7}}}, {"quantity": "the lattice's mean linear strain over the dopants' density, in Å³", "methods_and_checks": ["r²SCAN in VASP 6.6.1 (our patched build): the stress of an ordered supercell, relaxed at the undoped lattice, over the host's stiffness. Against measured lattices, for 17 dopants in Si, Ge, diamond, GaAs, GaSb and two oxides, the median error in the strain over the dopants' density was 0.25 Å³, or 9%, with every sign right, which passed our check. In those oxides, Nb's in SrTiO₃ was 1% too large, and Sn's in In₂O₃ 37% too small. It has no layered host."], "members": [{"member": "1.39% of the Zn sites (5.9×10²⁰ cm⁻³)", "r²SCAN": 2.9}, {"member": "2.78% of the Zn sites (1.2×10²¹ cm⁻³)", "r²SCAN": 2.98}, {"member": "6.25% of the Zn sites (2.6×10²¹ cm⁻³)", "r²SCAN": 3.06}]}]}